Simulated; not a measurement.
{"formula": "ZnIn2S4", "space_group": "R3m", "property": "spin–orbit splittings at the band edges", "method": {"name": "r²SCAN with spin–orbit coupling", "program": "dft", "known_error": "In our tests on 11 semiconductors with no atom heavier than tellurium, r²SCAN's split-off energies were typically 5% under the measured ones (in Carrier and Wei, arXiv:cond-mat/0403409), while its gaps are usually too narrow, and its spin splittings have had only one test against measurement (Sakano et al., arXiv:1205.3005)."}, "notes": ["The bands, and so the gap, were made self-consistent with spin–orbit coupling, with no atom moved.", "The remaining notes are on the crystal's structure and ground state.", "A real form can lie above another if it is made at high pressure or temperature. DFT can also misrank two forms, as r²SCAN puts rutile above anatase, and hcp Co above bcc."], "caution": "The crystal's structure or ground state is in some doubt; see the notes after the results.", "values": {"r²SCAN_gap_without_the_coupling_eV": 0.57, "r²SCAN_gap_with_the_coupling_eV": 0.56, "valence_top_at": "Γ", "conduction_bottom_at": "Γ", "valence_spin_splitting_meV": 0, "conduction_spin_splitting_meV": 0, "conduction_spin_splitting_coefficient_α_eV_Å": "under 0.05"}, "measured": ["Measured on ZnIn2S4 (phase not stated): band gap 2.2 eV.", "Measured on ZnIn2S4 (phase not stated): band gap 2.59 eV.", "Measured on ZnIn2S4 (phase not stated): band gap 2.96 eV (single crystal, 80 K, cathodoluminescence)."], "structure": {"cell": {"a": 3.875, "c": 73.333}, "sites": [["Zn", "3a", 0, 0, 0], ["Zn", "3a", 0, 0, 0.1668], ["In", "3a", 0, 0, 0.2814], ["In", "3a", 0, 0, 0.448], ["In", "3a", 0, 0, 0.5606], ["In", "3a", 0, 0, 0.7272], ["S", "3a", 0, 0, 0.0461], ["S", "3a", 0, 0, 0.1317], ["S", "3a", 0, 0, 0.2129], ["S", "3a", 0, 0, 0.5071], ["S", "3a", 0, 0, 0.5939], ["S", "3a", 0, 0, 0.6737], ["S", "3a", 0, 0, 0.7605], ["S", "3a", 0, 0, 0.9652]], "relaxed_in": "r²SCAN+rVV10", "starting_structure": "a measured one from the Crystallography Open Database"}, "ground_state": {"method": "r²SCAN+rVV10", "program": "dft", "energy_above_hull_meV_per_atom": 78, "magnetic_order": "none"}, "notes_on_the_results": {"notes": ["Without the coupling, neither edge is a threefold level that lies clear of the other bands, so no split-off energy is given.", "Spins at the valence edge: the band's two branches lie within 1 meV of each other. At Γ the level is fourfold, or nearly, so no one linear coefficient describes it.", "Spins at the conduction edge: the band's two branches lie within 1 meV of each other. Near Γ they have no splitting that is linear in k, or one with a coefficient under 0.05 eV Å. The fit gives about 0.012, which is too small to be resolved here.", "The remaining notes are on the crystal's structure and ground state.", "The crystal's relaxation moved far from the starting structure.", "The crystal lies 78 meV per atom above another structure of this formula, one from the Materials Project in space group Fd-3m.", "At its size, the gap in r²SCAN+rVV10 is typically 20 to 40% too narrow, by our tests, and can be under half the real one."]}, "run_times": {"this_property": ["r²SCAN single point, 2 runs (14 atoms): 10 s (49 k-points) and 19 s (169 k-points) on 4 vCPUs (Intel Xeon 6975P-C).", "r²SCAN single point with band energies (14 atoms, 64 k-points, bands at 48 k-points): 8 s on 16 vCPUs (AMD EPYC).", "r²SCAN single point with band energies (14 atoms, 64 k-points, bands at 3 k-points): 7 s on 4 vCPUs (AMD EPYC).", "r²SCAN+SOC single point with band energies (14 atoms, 49 k-points, with a search for the band edges over many further k-points): 36 s on 16 vCPUs (AMD EPYC).", "Together these used 14 vCPU-minutes."]}}